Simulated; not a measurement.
{"formula": "Mg6Pt5Ga", "space_group": "Immm", "property": "plasma frequency and Fermi velocity", "method": {"name": "r²SCAN", "program": "The DFT code and BoltzTraP2 26.3.1", "known_error": "In our tests on 28 metals, its plasma frequencies missed the measured ones by 13% in the median and were mostly too high, most of all in the magnets Fe and FeSn, at 1.7 and 2.6 times the measured."}, "notes": ["BoltzTraP2 interpolated the bands from 9837 irreducible k-points. The sums over the Fermi surface are at 300 K, without spin–orbit coupling. The plasma frequency is Drude's, unscreened. All electrons are taken to have one mean free path λ, which isn't calculated. Correlations that make electrons heavier are left out."], "values": {"plasma_frequency_eV": 5.74, "rms_fermi_velocity_1e5_m_per_s": 8.6, "resistivity_times_mean_free_path_1e-16_ohm_m2": 14.2, "lowest_plasma_frequency_eV": 4.66, "highest_plasma_frequency_eV": 6.96, "resistivity_times_mean_free_path_along_best_axis_1e-16_ohm_m2": 10.0, "resistivity_times_mean_free_path_along_worst_axis_1e-16_ohm_m2": 20.2}, "structure": {"cell": {"a": 4.16, "b": 7.63, "c": 11.97}, "sites": [["Mg", "4g", 0, 0.2202, 0], ["Mg", "8l", 0, 0.2684, 0.3291], ["Pt", "2b", 0, 0.5, 0.5], ["Pt", "4i", 0, 0, 0.1802], ["Pt", "4j", 0.5, 0, 0.3547], ["Ga", "2c", 0.5, 0.5, 0]], "relaxed_in": "r²SCAN", "starting_structure": "a calculated one from the Alexandria database"}, "ground_state": {"method": "r²SCAN", "program": "dft", "energy_above_hull_meV_per_atom": 68, "magnetic_order": "none"}, "notes_on_the_results": {"notes": ["The plasma frequency is 6.96 eV along b, 5.35 along a and 4.66 along c, with a root mean square of 5.74. On their own k-mesh, these sums have 0.27 states per eV and atom at the Fermi level.", "The resistivity times λ is 10.0 × 10⁻¹⁶ Ω m² along b, 16.3 along a and 20.2 along c, with a harmonic mean of 14.2."]}, "run_times": {"this_property": ["r²SCAN single point with band energies, 22 runs (12 atoms, 288 k-points): from 10 s (bands at 76 k-points) to 39 s (bands at 320 k-points) on 16 vCPUs, summing to 8.9 min.", "BoltzTraP2, band interpolation and Boltzmann transport, 4 runs (12 atoms, 6 bands): from 10 s (76 irreducible k-points) to 30 s (1,272 irreducible k-points) on 4 vCPUs (AMD EPYC), summing to 68 s.", "BoltzTraP2, band interpolation and Boltzmann transport, 2 runs (12 atoms, 6 bands): 43 s (3,449 irreducible k-points) and 6.8 min (9,837 irreducible k-points) on 32 vCPUs (AMD EPYC).", "Together these used 6.5 vCPU-hours."]}}